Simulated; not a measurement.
{"formula": "Co5Ni", "space_group": "C2/m", "property": "magnetic moments under pressure", "method": {"name": "r²SCAN, from cells of slightly less and more volume with the shape and atoms relaxed, at 0 K", "program": "dft", "known_error": "In our tests of r²SCAN on three strongly magnetic metals, the net moment's fall with pressure was within 12% of the measured one in two of them, but three times too small in YFe₂, and in 29 crystals whose d ln m/d ln V was 1 or more, another meta-GGA found no magnetic order in half, and typically differed by a factor of two in the rest."}, "notes": ["The remaining notes are on the crystal's structure and ground state.", "r²SCAN puts the magnetic metals Cr, Fe and Co too low in energy beside many of their compounds, so one that has been made can seem unstable, most of all where that element is among its competing phases.", "r²SCAN can give a metal moments that are too large, or that the real one lacks, and can choose the wrong order."], "values": {"log_moment_slope_with_log_volume": 0.52, "hydrostatic_bulk_modulus_GPa": 205}, "structure": {"cell": {"a": 7.84, "b": 3.505, "c": 4.949, "beta": 108.5}, "sites": [["Co", "2a", 0, 0, 0], ["Co", "4i", 0.3332, 0, 0.1676], ["Co", "4i", 0.3334, 0, 0.6669], ["Ni", "2c", 0, 0, 0.5]], "relaxed_in": "r²SCAN", "starting_structure": "a calculated one from the Alexandria database"}, "ground_state": {"method": "r²SCAN", "program": "dft", "energy_above_hull_meV_per_atom": 24, "magnetic_order": "ferromagnetic"}, "notes_on_the_results": {"notes": ["With 2% less and more volume (steps of 0.02 in ln V), and the shape and atoms relaxed, in the same magnetic order, the pressure changes by +4.28 and −3.91 GPa, which is a bulk modulus of 205 GPa. Each 1% of volume changes a by 0.35%, b by 0.29% and c by 0.36%, and the angles too.", "The integral of the spin density's size, which is 1.90 μB per atom, changes by −1.08% when squeezed and by +0.98% when stretched, so d ln m/d ln V is 0.52. The net moment changes by −0.112 and +0.100 μB per formula unit."]}, "run_times": {"this_property": ["r²SCAN relaxation in a fixed cell, 7 runs (6 atoms, 1,470 k-points, spin-polarised): from 22 s (1 step) to 38 s (3 steps) on 16 vCPUs (AMD EPYC), summing to 3.3 min."]}}